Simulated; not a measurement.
{"formula": "Ir3Zn5", "space_group": "I4/mmm", "property": "orbital make-up of the electronic states", "method": {"name": "r²SCAN, with Löwdin's projections of the states", "program": "our DFT code", "known_error": "In our tests on 61 crystals, our DFT code and VASP agreed within 0.05 eV on a centre and 1 point on a share nine times in ten, but another choice of orbitals often changes a share by 10 to 60% of itself, and typically moves a centre by 0.1 eV, or by 0.3 for an early metal's d and 0.7 for a metal's p."}, "notes": ["Our DFT code projects the states on free atoms' orbitals, made orthogonal by Löwdin's method, and our own script averages over energy, so counts and shares are approximate.", "A shell's centre is the mean energy of the middle 80% of its filled states, over all its element's atoms, and its marks are the means around their 10% and 90% points. Its count includes its share of the bonds, so a formally empty shell has one too.", "In our tests against measurement (in arXiv:1505.05245 and arXiv:2007.11150), r²SCAN put the d states of Zn and Cd 1.6 to 3.2 eV too high.", "Energies are from the Fermi level, and states are counted down to −12 eV, or −17 for Zn 3d. A shell may have gaps between its marks, so its centre is a mean and needn't be a level. Weight in a distant band can pull a mark far out, and the centre too.", "Densities of states are of both spins, and are converged to about 5%, except beside narrow peaks and in dips. Those at the Fermi level are averaged over about 0.1 eV, so beside a steep edge they take in its tail.", "These states are calculated without spin–orbit coupling, which would split Ir 5d."], "caution": "Some of these results are doubtful; see the notes after them.", "values": {"filled_shells": {"Ir 5d": {"electrons_per_atom": 8.5, "centre_eV": -2.57, "lower_mark_eV": -5.8, "upper_mark_eV": -0.9}, "Zn 3d": {"electrons_per_atom": 10.0, "centre_eV": -7.43, "lower_mark_eV": -8.2, "upper_mark_eV": -6.5}}, "states_at_the_fermi_level_per_eV_per_atom": 0.25, "mean_states_per_eV_per_atom_in_ranges_from_the_fermi_level": {"−1.5 to 0 eV": 0.78, "−0.3 to 0 eV": 0.27, "0 to 0.3 eV": 0.24, "0 to 1.5 eV": 0.29}, "shares_at_the_fermi_level_percent": {"Ir 5d": 51, "Zn 3d": 4, "the rest": 45}, "states_at_the_fermi_level_per_eV_per_atom_of_its_element": {"Ir 5d": 0.34, "Zn 3d": 0.014}}, "structure": {"cell": {"a": 4.283, "c": 11.834}, "sites": [["Ir", "2a", 0, 0, 0], ["Ir", "4e", 0, 0, 0.2507], ["Zn", "2b", 0, 0, 0.5], ["Zn", "8g", 0, 0.5, 0.1272]], "relaxed_in": "r²SCAN", "starting_structure": "a calculated one from the Alexandria database"}, "ground_state": {"method": "r²SCAN", "program": "our DFT code", "energy_above_hull_meV_per_atom": 65, "magnetic_order": "none"}, "notes_on_the_results": {"notes": ["Within 1.5 eV of the Fermi level the density of states, per eV and atom and averaged over about 0.1 eV, is highest (1.37) at −1.30 eV. It stays above half of that from −2.08 to −0.73 eV, which reaches beyond those 1.5 eV. Within 1.5 eV of the Fermi level it is lowest (0.24) at +0.30 eV.", "The rest of the states lies in shells that aren't named, such as most elements' outer s, or in no orbital, as between the atoms. At the Fermi level it is so large that the named shells are a poor description. Most metals' empty p shells aren't projected on, so their neighbours' counts and shares take in part of that weight.", "The remaining notes are on the crystal's structure and ground state.", "The crystal's relaxation began in space group Fmmm with 8 atoms in the primitive cell, and ended within 0.03 Å of the higher symmetry of space group I4/mmm.", "Another structure of this formula, one from Alexandria in space group Cmmm, lies 16 meV per atom below the crystal."]}, "run_times": {"this_property": ["Our DFT code, r²SCAN single point with density of states (8 atoms, 9×9×9 k-mesh, 16×16×16 k-mesh for the density of states): 15 s on 16 vCPUs (Intel Xeon)."]}}